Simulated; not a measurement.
{"formula": "AcNF", "space_group": "C2/m", "property": "refractive index and optical absorption", "method": {"name": "r²SCAN by independent particles, moved to HSE06's gap, without excitons, local fields, phonons or spin–orbit coupling", "program": "dft", "known_error": "In our tests on 54 crystals with direct gaps over 1.2 eV, it missed the refractive index measured below the gap by 3% on average, while Abbe numbers were about a quarter too high, and absorption near the edge was often only half the measured."}, "notes": ["Local fields, which are strong in a molecule or a molecular ion, would lower the index most along its bonds, and can halve the birefringence.", "The onsets share the error of HSE06's gap. In our tests on 150 semiconductors to which it gave 1 to 4 eV, HSE06 missed the measured gap by 0.3 eV on average, and was up to about 1 eV too narrow in ionic ones.", "Coordinates of k are in the reciprocal axes of the conventional cell."], "structure": {"cell": {"a": 7.561, "b": 3.925, "c": 6.845, "beta": 96.1}, "sites": [["Ac", "4i", 0.1476, 0, 0.2151], ["N", "4i", 0.4313, 0, 0.0677], ["F", "4i", 0.1745, 0, 0.607]], "relaxed_in": "r²SCAN", "starting_structure": "a calculated one from the Alexandria database"}, "values": {"refractive_index_at_long_wavelengths": 2.22, "electronic_permittivity": 4.92, "refractive_index_at_589_nm": 2.38, "refractive_index_at_589_nm_by_polarisation": {"at 27° from c": 2.2, "along b": 2.38, "at 21° from a": 2.55}, "birefringence_at_long_wavelengths": 0.207, "birefringence_at_589_nm": 0.344, "abbe_number": null, "onset_of_direct_absorption_at_1_per_μm_eV": 1.77, "onset_above_band_gap_eV": 0.21, "onset_of_direct_absorption_at_10_per_μm_eV": 3.59, "direct_absorption_at_589_nm_per_μm": 5.6, "efficiency_of_an_ideal_solar_cell_0.5_μm_thick_by_direct_absorption_percent": 24.5}, "ground_state": {"method": "r²SCAN", "program": "dft", "energy_above_hull_meV_per_atom": 53, "magnetic_order": "none"}, "notes_on_the_results": {"notes": ["Every transition is moved up by 0.54 eV, which makes the least direct gap 1.60 eV, as in HSE06. The band gap in HSE06 is 1.56 eV, and without phonons nothing is absorbed between the two.", "The transition across r²SCAN's least direct gap, at the zone-boundary point k = (1, 0, 0), is forbidden or nearly so: its Kane energy 2|p|²/m is under 0.01 eV. The first transition at that point whose mean Kane energy is 1 eV or more lies 2.13 eV higher.", "Some polarisation reaches 1 per μm at 1.67 eV, and at 1.97 eV all of them do, a spread of 0.29 eV. The first polarisation lies along b and the last nearly perpendicular to the ab plane, 90° apart.", "Up to 9 eV, the mean ε₂, smoothed by 0.1 eV, has peaks of 1.2 at 2.2 eV, 5.2 at 4.9 eV and 4.0 at 6.5 eV.", "Light of 589 nm lies above the direct gap, so the index there is the real part of a complex one, which we haven't tested and which can change fast with the wavelength. The mean index doesn't rise from 656 nm to 486, where it is 2.45 and 2.24, so it has no Abbe number.", "Sunlight (AM1.5G) offers 26.8 mA/cm² above the band gap of 1.56 eV, of which a film 500 nm thick on a mirror, with no reflection at its front, absorbs 21.2. With only the radiative loss of a perfect absorber with that gap, a film's efficiency would be 24.5%.", "The remaining notes are on the crystal's structure and ground state.", "At its size, the gap in r²SCAN is typically 20 to 40% too narrow, by our tests, and can be under half the real one."]}, "run_times": {"this_property": ["HSE06 single point with band energies (6 atoms, 192 k-points, bands at 4 k-points): 12 s on 16 vCPUs (AMD EPYC).", "r²SCAN single point with independent-particle optics, 2 runs (6 atoms, 160 k-points): 26 s (1 k-point for the optics, 33 empty bands) and 7.1 min (46 empty bands, k·p interpolation between the k-points) on 4 vCPUs (Intel Xeon).", "Together these used 33 vCPU-minutes."]}}